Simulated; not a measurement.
{"formula": "Au5Zn2", "space_group": "Ibam", "property": "electric field gradients and quadrupole couplings", "method": {"name": "r²SCAN", "program": "dft", "known_error": "These runs use's own PAW data, which differ from the ground state's."}, "notes": ["The gradients are for atoms at rest. Vzz is the tensor's principal value of largest size. A coupling is the size of eQVzz/h, for the isotope's tabulated quadrupole moment Q (Stone, IAEA, INDC(NDS)-0833, 2021). A site's number counts its element's sites in the structure's order.", "Spin–orbit coupling is left out, which can move the gradients at and beside Au. In our tests it moved some heavy elements' by next to nothing, and Bi's in Bi₂Se₃ by over half."], "caution": "Some of these results are doubtful; see the notes after them.", "structure": {"cell": {"a": 6.806, "b": 12.554, "c": 5.515}, "sites": [["Au", "4a", 0, 0, 0.25], ["Au", "8g", 0, 0.2309, 0.25], ["Au", "8j", 0.1571, 0.4134, 0], ["Zn", "8j", 0.2269, 0.6223, 0]], "relaxed_in": "r²SCAN", "starting_structure": "a calculated one from the Alexandria database"}, "values": {"sites": {"Au1": {"Vzz_1e21_V_per_m2": -5.97, "asymmetry": 0.87, "Vzz_axis": "along c (towards a neighbouring Au)", "isotope": "197Au", "quadrupole_coupling_size_MHz": 79.0, "highest_NQR_line_MHz": 44.2}, "Au2": {"Vzz_1e21_V_per_m2": 19.9, "asymmetry": 0.65, "Vzz_axis": "at 55° to its shortest bond (to Zn)", "isotope": "197Au", "quadrupole_coupling_size_MHz": 263, "highest_NQR_line_MHz": 141}, "Au3": {"Vzz_1e21_V_per_m2": -17.3, "asymmetry": 0.19, "Vzz_axis": "at 36° to its shortest bond (to Zn)", "isotope": "197Au", "quadrupole_coupling_size_MHz": 229, "highest_NQR_line_MHz": 115}, "Zn": {"Vzz_1e21_V_per_m2": 2.55, "asymmetry": 0.86, "isotope": "67Zn", "quadrupole_coupling_size_MHz": 7.52, "highest_NQR_line_MHz": 2.04}}}, "ground_state": {"method": "r²SCAN", "program": "dft", "energy_above_hull_meV_per_atom": 19, "magnetic_order": "none"}, "notes_on_the_results": {"notes": ["At Au1, a coarser mesh of k-points changes the gradient by 10%.", "By Löwdin's projections in the DFT code, Au1's d orbitals hold 9.76 electrons, and dxy + dx²−y² − (dxz + dyz)/2 − dz² is +0.02, with z along the axis of Vzz; Au2's d orbitals hold 9.77 electrons, and dxy + dx²−y² − (dxz + dyz)/2 − dz² is −0.04, with z along the axis of Vzz; Au3's d orbitals hold 9.81 electrons, and dxy + dx²−y² − (dxz + dyz)/2 − dz² is +0.02, with z along the axis of Vzz. These counts move charge from anions to cations, so they compare only between sites with like neighbours, and to about 0.03 electron. A positive imbalance makes Vzz more positive, but uneven p orbitals, which aren't counted, often outweigh it.", "The gradient at Au1, Au2 and Au3 is less sure than the known error says. Those of linear gold(I) were 11 to 38% too small, and those of square-planar gold(III) up to 1.9 mm/s off, most of all where the measured one is near zero.", "At Zn, a coarser mesh of k-points may change the gradient by up to a quarter, or by 0.04 × 10²¹ V/m² where it is small.", "Where the asymmetry is near 1, Vzz's sign and axis say little."]}, "run_times": {"this_property": ["r²SCAN single point with electric field gradients (14 atoms, 864 k-points): 2.9 min on 4 vCPUs (Intel Xeon).", "r²SCAN single point with electric field gradients on a coarser k-mesh as a check (14 atoms, 432 k-points): 1.7 min on 4 vCPUs (Intel Xeon).", "r²SCAN single point (14 atoms, 432 k-points): 29 s on 16 vCPUs (Intel Xeon).", "Together these used 26 vCPU-minutes."]}}